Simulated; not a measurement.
{"series": "Loss of nPr from Hf(nPr)Z3 as a radical, in the gas", "what_changes": "the ligand Z, which stays", "about": "These values are gathered from the members' own records, and the series may have further members that aren't given here. A pair of members is compared in the methods that have both. The methods disagree on it if two put it in opposite orders, each by more than any stated margin, and it's otherwise too close to tell if one is within that margin. Signs are counted likewise. A percentage is null where the mean size is within the margin. Agreement between methods doesn't show that they're right.", "quantities": [{"quantity": "the reaction's enthalpy at 298 K, in kJ/mol", "methods_and_checks": ["Single points, in Gaussian bases, on PBE0-D3(BJ) structures, with shared vibrational and spin–orbit terms. CCSD(T) is in a triple-zeta basis, with MP2's correction to quadruple zeta. A member may never have been made. The check that follows covers only the members that are marked as within it. On 30 measured transition metals' bond enthalpies (nearly all to F, Cl or methyl, and none of them to Zr or Hf), ωB97M-V is off by a mean of 18 kJ/mol (4.8%), and passes the marks that were set beforehand."], "members": [{"member": "Hf(nPr)4 (Z = nPr, propyl)", "ωB97M-V": 328.1, "PBE0-D3(BJ)": 308.2, "r²SCAN-D4": 296.0, "ωB97M(2)": 327.4, "CCSD(T)": 324.7}, {"member": "Hf(nPr)Cl3 (Z = Cl)", "ωB97M-V": 306.4, "PBE0-D3(BJ)": 297.1, "r²SCAN-D4": 286.0, "ωB97M(2)": 310.9, "CCSD(T)": 306.4}, {"member": "Hf(nPr)(NMe2)3 (Z = NMe2, dimethylamido)", "ωB97M-V": 321.9, "PBE0-D3(BJ)": 301.5, "r²SCAN-D4": 286.4, "ωB97M(2)": 321.1, "CCSD(T)": 315.0}, {"member": "Hf(nPr)(OMe)3 (Z = OMe, methoxo)", "ωB97M-V": 304.5, "PBE0-D3(BJ)": 288.3, "r²SCAN-D4": 275.1, "ωB97M(2)": 303.9, "CCSD(T)": 300.9}], "agreement": {"margin": 4.0, "all methods": {"on_each_member's_sign": {"agree": 4, "disagree": 0}, "on_each_pair's_order": {"agree": 4, "disagree": 0, "too_close_to_tell": 2}}, "PBE0-D3(BJ) against ωB97M-V": {"on_each_member's_sign": {"agree": 4, "disagree": 0}, "on_each_pair's_order": {"agree": 5, "disagree": 0, "too_close_to_tell": 1}, "mean_difference": -16.4, "mean_absolute_difference_as_percent_of_the_mean_size": 5.2, "mean_absolute_difference_in_changes_between_members_as_percent_of_their_mean_size": 42.9}, "r²SCAN-D4 against ωB97M-V": {"on_each_member's_sign": {"agree": 4, "disagree": 0}, "on_each_pair's_order": {"agree": 4, "disagree": 0, "too_close_to_tell": 2}, "mean_difference": -29.3, "mean_absolute_difference_as_percent_of_the_mean_size": 9.3, "mean_absolute_difference_in_changes_between_members_as_percent_of_their_mean_size": 55.6}, "ωB97M(2) against ωB97M-V": {"on_each_member's_sign": {"agree": 4, "disagree": 0}, "on_each_pair's_order": {"agree": 5, "disagree": 0, "too_close_to_tell": 1}, "mean_difference": 0.6, "mean_absolute_difference_as_percent_of_the_mean_size": 0.5, "mean_absolute_difference_in_changes_between_members_as_percent_of_their_mean_size": 18.5}, "CCSD(T) against ωB97M-V": {"on_each_member's_sign": {"agree": 4, "disagree": 0}, "on_each_pair's_order": {"agree": 5, "disagree": 0, "too_close_to_tell": 1}, "mean_difference": -3.48, "mean_absolute_difference_as_percent_of_the_mean_size": 1.1, "mean_absolute_difference_in_changes_between_members_as_percent_of_their_mean_size": 24.2}}}, {"quantity": "the length of the bond that breaks, in Å", "methods_and_checks": ["Relaxed in PBE0-D3(BJ), in the DFT code. On 33 measured gas-phase bond lengths, PBE0-D3(BJ) is off by a mean of 0.009 Å (0.5%), and passes the marks that were set beforehand."], "members": [{"member": "Hf(nPr)4 (Z = nPr, propyl)", "PBE0-D3(BJ)": 2.21}, {"member": "Hf(nPr)Cl3 (Z = Cl)", "PBE0-D3(BJ)": 2.162}, {"member": "Hf(nPr)(NMe2)3 (Z = NMe2, dimethylamido)", "PBE0-D3(BJ)": 2.248}, {"member": "Hf(nPr)(OMe)3 (Z = OMe, methoxo)", "PBE0-D3(BJ)": 2.223}]}]}